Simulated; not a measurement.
{"formula": "La6RhIn2", "space_group": "P-62m", "property": "Bader charges", "method": {"name": "r²SCAN, with Bader's analysis of the density", "program": "our DFT code", "known_error": "In our tests on over 100 crystals, our DFT code's and VASP's mean charges of an element differed by 0.01 e in the median, and by about 0.3 e at most, in perchlorates, where our DFT code's match a calculation with all the electrons."}, "notes": ["A Bader charge is not an oxidation state: in a salt it's usually smaller, and in an alloy it also counts how the atoms share the space.", "Our own script averages the atoms' charges, and gives any maximum of the density on a bond between two like atoms of a non-metal or metalloid to those atoms.", "Electrons between the atoms, as in an electride, count as an atom's unless the density has a maximum there.", "The remaining notes are on the crystal's structure and ground state.", "r²SCAN can give a metal moments that are too large, or that the real one lacks, and can choose the wrong order."], "caution": "The crystal's structure or ground state is in some doubt; see the notes after the results.", "structure": {"cell": {"a": 9.167, "c": 3.952}, "sites": [["La", "3f", 0.4042, 0, 0], ["La", "3g", 0.7643, 0, 0.5], ["Rh", "1a", 0, 0, 0], ["In", "2d", "1/3", "2/3", 0.5]], "relaxed_in": "r²SCAN", "starting_structure": "a calculated one from the Alexandria database"}, "values": {"mean_charges_e": {"La": 0.86, "Rh": -1.95, "In": -1.61}, "mean_basin_volumes_Å3": {"La": 29.5, "Rh": 30.1, "In": 40.4}}, "ground_state": {"method": "r²SCAN", "program": "our DFT code", "energy_above_hull_meV_per_atom": 40, "magnetic_order": "antiferromagnetic", "kind_of_order_is_decided_in_this_method": false}, "notes_on_the_results": {"notes": ["The remaining notes are on the crystal's structure and ground state.", "The magnetic order is undecided, since the lowest states are too close to rank with confidence.", "In its magnetic order, a distortion shifts atoms by up to 0.02 Å, which is averaged out in the structure that is given."]}, "run_times": {"this_property": ["Our DFT code, r²SCAN single point with Bader charges, 2 runs (18 atoms, 234 k-points, spin-polarised): 5.7 to 13 min each on 16 vCPUs (AMD EPYC)."]}}